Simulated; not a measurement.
{"formula": "Ba2Au3Sn4Bi", "space_group": "P-4m2", "property": "electric field gradients and quadrupole couplings", "method": {"name": "r²SCAN", "program": "dft", "known_error": "These runs use's own PAW data, which differ from the ground state's."}, "notes": ["Spin–orbit coupling is left out, which can move the gradients at and beside Au, Sn and Bi. In our tests it moved some heavy elements' by next to nothing, and Bi's in Bi₂Se₃ by over half.", "The remaining notes are on the crystal's structure and ground state.", "r²SCAN puts grey tin, the reference for Sn, about 0.1 eV per atom too far below white tin, the metal (against the real difference in Mehl et al., arXiv:2010.07168). So a metal's formation energy can be about 0.1 eV too high for each Sn atom, as our fit to measured intermetallics also finds, with a wide scatter. That changes its energy above the hull only where elemental Sn is a competing phase."], "structure": {"cell": {"a": 5, "c": 11.253}, "sites": [["Ba", "2g", 0, 0.5, 0.2566], ["Au", "1a", 0, 0, 0], ["Au", "2g", 0, 0.5, 0.6163], ["Sn", "1c", 0.5, 0.5, 0.5], ["Sn", "1d", 0, 0, 0.5], ["Sn", "2g", 0, 0.5, 0.8572], ["Bi", "1b", 0.5, 0.5, 0]], "relaxed_in": "r²SCAN", "starting_structure": "a calculated one from the Alexandria database"}, "values": {"sites": {"Ba": {"Vzz_1e21_V_per_m2": -3.2, "asymmetry": 0.37, "isotope": "137Ba", "quadrupole_coupling_size_MHz": 18.3, "highest_NQR_line_MHz": 9.34}, "Au1": {"Vzz_1e21_V_per_m2": -12.4, "asymmetry": 0.0, "isotope": "197Au", "quadrupole_coupling_size_MHz": 164, "highest_NQR_line_MHz": 81.9}, "Au2": {"Vzz_1e21_V_per_m2": -0.7, "asymmetry": 0.72, "isotope": "197Au", "quadrupole_coupling_size_MHz": 9.25, "highest_NQR_line_MHz": 5.01}, "Sn1": {"Vzz_1e21_V_per_m2": -12.2, "asymmetry": 0.0}, "Sn2": {"Vzz_1e21_V_per_m2": -14.3, "asymmetry": 0.0}, "Sn3": {"Vzz_1e21_V_per_m2": 14.1, "asymmetry": 0.06}, "Bi": {"Vzz_1e21_V_per_m2": -39.8, "asymmetry": 0.0, "Vzz_axis": "along c", "isotope": "209Bi", "quadrupole_coupling_size_MHz": 406, "highest_NQR_line_MHz": 67.7}}}, "ground_state": {"method": "r²SCAN", "program": "dft", "energy_above_hull_meV_per_atom": 56, "magnetic_order": "none"}, "notes_on_the_results": {"notes": ["The gradients are for atoms at rest. Vzz is the tensor's principal value of largest size. A coupling is the size of eQVzz/h, for the isotope's tabulated quadrupole moment Q (Stone, IAEA, INDC(NDS)-0833, 2021, and for Bi arXiv:2503.19488). A site's number counts its element's sites in the structure's order.", "By Löwdin's projections in the DFT code, Bi's p orbital along the axis of Vzz holds 1.14 electrons, and the two across it 1.01 each on average. These counts move charge from anions to cations, so they compare only between sites with like neighbours, and to about 0.03 electron. In our tests an imbalance of under 0.2 electron followed the gradient poorly.", "The gradient at Au1 and Au2 is less sure than the known error says. Those of linear gold(I) were 11 to 38% too small, and those of square-planar gold(III) up to 1.9 mm/s off, most of all where the measured one is near zero.", "At Ba, Au1, Au2, Sn1, Sn2 and Sn3, a coarser mesh of k-points may change the gradient by up to a quarter, or by 0.04 × 10²¹ V/m² where it is small."]}, "run_times": {"this_property": ["r²SCAN single point with electric field gradients (10 atoms, 1,440 k-points): 90 s on 4 vCPUs (Intel Xeon).", "r²SCAN single point with electric field gradients on a coarser k-mesh as a check (10 atoms, 648 k-points): 62 s on 4 vCPUs (Intel Xeon).", "r²SCAN single point (10 atoms, 294 k-points): 67 s on 4 vCPUs (Intel Xeon).", "Together these used 15 vCPU-minutes."]}}